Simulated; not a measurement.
{"formula": "Fr2PbS3", "space_group": "C2/m", "property": "relaxed structure and formation energy", "method": {"name": "r²SCAN+rVV10", "program": "our DFT code", "known_error": "On compounds with a large volume per atom in our tests, it missed measured formation enthalpies by 0.06 eV per atom and volumes by 1.7% on average."}, "notes": ["A learned potential took the relaxation's first steps, and DFT finished it. No distortion of lower symmetry was looked for, except any that an order of spins or orbitals brings, so the crystal may be unstable against one.", "The values with spin–orbit coupling rest on a further run, with no atom moved. All the others leave it out. In our tests on six compounds, our DFT code and VASP differed by 0.01 eV per atom on average in the coupling's effect on the formation energy.", "The hull is built from a list of measured and predicted phases of these elements, in the same method. Most of those were relaxed by a learned potential and then loosely by DFT, which in a few left the potential's cell as it was.", "A label such as Fr1 counts that element's sites, in the structure's order.", "The formation energy is relative to bcc Fr (a calculated form, as the solid has never been made), fcc Pb and orthorhombic S₈.", "Our list of phases has no other structure of this formula, so none was compared.", "Nearly all the compounds of Fr from which the hull is built are copies of like elements' compounds, so a missing competing phase is likelier than usual.", "Francium has no stable isotope, so this crystal is radioactive."], "caution": "Some of these results are doubtful; see the notes after them.", "structure": {"cell": {"a": 14.459, "b": 7.384, "c": 10.39, "beta": 124.64}, "sites": [["Fr", "4i", 0.081, 0, 0.3596], ["Fr", "4i", 0.3054, 0, 0.1807], ["Pb", "4i", 0.377, 0, 0.8065], ["S", "4g", 0, 0.2453, 0], ["S", "4i", 0.1954, 0, 0.7699], ["S", "4i", 0.3875, 0, 0.5812]], "relaxed_in": "r²SCAN+rVV10", "before_relaxation": {"source": "a guess, made by putting other elements into another crystal's structure, with its cell estimated from like compounds, by learned potentials and a fit to DFT's volumes", "space_group": "C2/m", "cell": {"a": 14.921, "b": 7.515, "c": 10.612, "beta": 125.67}, "sites": [["Fr", "4i", 0.0799, 0, 0.3622], ["Fr", "4i", 0.3064, 0, 0.1844], ["Pb", "4i", 0.3753, 0, 0.8071], ["S", "4g", 0, 0.2431, 0], ["S", "4i", 0.1967, 0, 0.7728], ["S", "4i", 0.3845, 0, 0.5822]]}}, "values": {"formation_energy_eV_per_atom": -0.9, "energy_above_hull_meV_per_atom": 43, "band_gap_eV": 1.78, "gap_is_direct": false, "least_direct_gap_eV": 1.8, "density_g_per_cm3": 5.45, "volume_Å3_per_atom": 38.03, "magnetic_order": "none", "formation_energy_with_spin_orbit_eV_per_atom": -0.882, "band_gap_with_spin_orbit_eV": 1.78, "least_direct_gap_with_spin_orbit_eV": 1.78, "dimensions_of_bonding": 3, "is_polar": false, "nearest_neighbours_Å": {"Pb–S": 2.43, "Fr–S": 3.42}, "neighbours": {"Fr1": "7 S at 3.42 to 3.73 Å [distorted FrS₇ pentagonal bipyramid]", "Fr2": "7 S at 3.61 to 4.11 Å [2 more S at 4.58 Å]", "Pb": "4 S (2 at 2.43 and 2 at 2.58 Å) [PbS₄ tetrahedron, angles 93 to 120°]", "S1": "2 Pb at 2.58 Å (87° apart) and 4 Fr (2 at 3.69 and 2 at 4.11 Å)", "S2": "1 Pb at 2.43 Å and 5 Fr at 3.42 to 3.73 Å", "S3": "1 Pb at 2.43 Å and 5 Fr (1 at 3.62, 2 at 3.65 and 2 at 3.73 Å)"}, "shortest_distances_of_other_pairs_Å": {"Pb–Pb": 3.54}, "lowest_mixture_of_other_formulas": [{"formula": "Fr2S2", "space_group": "P6_3/mmc", "share_of_atoms": 0.667, "formation_energy_eV_per_atom": -1.078, "structure_is_by_analogy": true}, {"formula": "PbS", "space_group": "Fm-3m", "share_of_atoms": 0.333, "formation_energy_eV_per_atom": -0.671, "structure_is_from": "the Materials Project"}], "energy_above_that_mixture_meV_per_atom": 43}, "notes_on_the_results": {"notes": ["Through its 4 S, Pb shares an edge with 1 Pb. That count leaves out Fr.", "The relaxed crystal is itself among the listed phases, one built by analogy with a form of Cs₂SiS₃.", "No moments survive from a start with parallel spins.", "The band gap is indirect, from the zone-boundary point k = (1, 0, −0.5) to Γ. The least direct gap lies at Γ. Here k is in the reciprocal axes of the conventional cell.", "Spin–orbit coupling narrows the gap in r²SCAN+rVV10 little, if at all. In our tests on such compounds of Pb, Bi or Po, that gap was typically 20 to 30% narrower than HSE06's, which may itself be too wide."]}, "run_times": {"relaxation_and_ground_state": ["The learned potential PET-MAD, first guess at the structure, which DFT may not use (12 atoms): 19 s on 4 vCPUs (AMD EPYC).", "Our DFT code, r²SCAN+rVV10 single point, 2 runs (12 atoms): 57 s (16 k-points) and 2.5 min (24 k-points, spin-polarised) on 4 vCPUs (Intel Xeon).", "Our DFT code, r²SCAN+rVV10 relaxation, 2 runs (12 atoms): 89 s (96 k-points, 2 steps) and 2.0 min (24 k-points, 9 steps) on 16 vCPUs (Intel Xeon).", "Our DFT code, r²SCAN+rVV10 single point with band energies, 2 runs (12 atoms, 24 k-points): 31 s (bands at 65 k-points) and 60 s (bands at 21 k-points) on 16 vCPUs (Intel Xeon).", "Our DFT code, r²SCAN+rVV10+SOC single point with band energies (12 atoms, 16 k-points, bands at 10 k-points): 85 s on 16 vCPUs (Intel Xeon).", "Together these used 2.0 vCPU-hours."]}}